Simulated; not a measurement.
{"formula": "C16H11FeNO5S2", "space_group": "P-1", "property": "Mössbauer parameters", "of": {"nucleus": "57Fe"}, "method": {"name": "r²SCAN+rVV10", "program": "dft", "known_error": "In our tests its isomer shifts missed 37 measured ones by 0.07 mm/s on average, and its splittings were typically a quarter off, but far more in FeSi, FeP and FeSe and where d orbitals are nearly degenerate."}, "notes": ["The parameters are for atoms at rest. Velocities are for the γ ray of 14.41 keV. The splitting has the sign of eQVzz, for the excited level's tabulated quadrupole moment Q of +160 mb (Stone, IAEA, INDC(NDS)-0833, 2021).", "The isomer shift is against α-iron, at room temperature, from the density at the nucleus by a straight line that is fitted to the measured shifts of 37 sites.", "The remaining notes are on the crystal's structure and ground state.", "In a crystal of molecules, the gap in r²SCAN+rVV10 was typically 35 to 45% narrower than by G₀W₀ in our tests."], "structure": {"cell": {"a": 7.203, "b": 9.912, "c": 11.826, "alpha": 82.67, "beta": 75.53, "gamma": 84.56}, "sites": [["N", "2i", 0.0762, 0.397, 0.2373], ["H", "2i", 0.0267, 0.8766, 0.5694], ["H", "2i", 0.0697, 0.2873, 0.6869], ["H", "2i", 0.1339, 0.5892, 0.1535], ["H", "2i", 0.1893, 0.1656, 0.1706], ["H", "2i", 0.2108, 0.6777, 0.4939], ["H", "2i", 0.1949, 0.3642, 0.9251], ["H", "2i", 0.2519, 0.4224, 0.5052], ["H", "2i", 0.2953, 0.4812, 0.9915], ["H", "2i", 0.3175, 0.9776, 0.0766], ["H", "2i", 0.3432, 0.5208, 0.759], ["H", "2i", 0.4489, 0.4738, 0.1862], ["Fe", "2i", 0.1726, 0.9067, 0.7519], ["C", "2i", -0.0031, 0.8256, 0.6584], ["C", "2i", 0.0196, 0.6757, 0.6653], ["C", "2i", 0.0539, 0.5326, 0.2328], ["C", "2i", 0.0619, 0.3975, 0.678], ["C", "2i", 0.1187, 0.1046, 0.2499], ["C", "2i", 0.1275, 0.7746, 0.8713], ["C", "2i", 0.1396, 0.6139, 0.571], ["C", "2i", 0.1615, 0.473, 0.5777], ["C", "2i", 0.1621, 0.0284, 0.8509], ["C", "2i", 0.2119, 0.966, 0.2664], ["C", "2i", 0.2225, 0.0351, 0.6277], ["C", "2i", 0.3177, 0.9137, 0.1582], ["C", "2i", 0.3275, 0.4056, 0.929], ["C", "2i", 0.4041, 0.8255, 0.7034], ["C", "2i", 0.4161, 0.7893, 0.1526], ["C", "2i", 0.4382, 0.4624, 0.809], ["O", "2i", 0.1056, 0.6916, 0.9489], ["O", "2i", 0.1518, 0.1074, 0.9156], ["O", "2i", 0.2012, 0.9015, 0.3646], ["O", "2i", 0.2635, 0.1156, 0.5496], ["O", "2i", 0.4496, 0.2333, 0.3228], ["S", "2i", 0.4506, 0.6798, 0.2734], ["S", "2i", 0.4797, 0.2699, 0.9832]], "relaxed_in": "r²SCAN+rVV10", "starting_structure": "a measured one from the Crystallography Open Database"}, "values": {"sites": {"Fe": {"isomer_shift_mm_per_s": -0.24, "quadrupole_splitting_mm_per_s": 1.12, "Vzz_1e21_V_per_m2": 6.35, "asymmetry": 0.62, "Vzz_axis": "towards a neighbouring C"}}}, "ground_state": {"method": "r²SCAN+rVV10", "program": "dft", "energy_above_hull_meV_per_atom": 314, "magnetic_order": "none"}, "notes_on_the_results": {"notes": ["By Löwdin's projections, Fe's d orbitals hold 6.88 electrons, and dxy + dx²−y² − (dxz + dyz)/2 − dz² is +0.37, with z along the axis of Vzz. These counts move charge from anions to cations, so they compare only between sites with like neighbours, and to about 0.03 electron. A positive imbalance makes Vzz more positive, but uneven p orbitals, which aren't counted, often outweigh it.", "The remaining notes are on the crystal's structure and ground state.", "Its volume ends 8% smaller than in the measured structure from which it began. The calculation leaves out thermal and zero-point expansion."]}, "run_times": {"this_property": ["r²SCAN+rVV10 single point with electric field gradients (72 atoms, 60 k-points): 43 s on 16 vCPUs (AMD EPYC).", "r²SCAN+rVV10 single point (72 atoms, 60 k-points): 90 s on 16 vCPUs (Intel Xeon).", "Together these used 35 vCPU-minutes."]}}